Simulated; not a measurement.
{"material": "amorphous WO₃", "defect": "Ta in place of W", "method": "These results are calculated by density functional theory, in the hybrid HSE06 unless a key names another functional. The film is modelled by 6 periodic cells, with no surface, which were chosen from 7 for a low energy and a wide gap. First the learned potential PET-MAD-S 1.6 quenched them from the melt at about 70 K/ps, with springs to keep hot anions from pairing. r²SCAN then aged each by keeping whichever of over 100 local disturbances lowered it, and r²SCAN+rVV10 relaxed it to zero stress. Plain r²SCAN then relaxed its atoms once more. Each site is a random W atom of a cell. The film only relaxes about the defect, and isn't melted or annealed with it, so an impurity that was there during growth may be bonded otherwise. Our plane-wave PAW DFT code relaxed each charge at fixed volume and spin, first in r²SCAN (500 eV) from distorted starts and from the neighbouring charges' structures, and then in HSE06 (450 eV) from the best of those, at Γ. Spin–orbit coupling and zero-point motion are left out. Charged cells have Kumagai and Oba's correction, and vertical levels that of Gake et al., both in our own code, with the film's dielectric constants from perturbation theory in r²SCAN, at Γ in one to three of its cells.", "known_error": "In our tests, mostly on vacancies, H and main-group guests in oxides and nitrides, a site's thermodynamic level in HSE06 moved by 0.05 eV in VASP at the same structures (root mean square), by 0.2 in a cell four times as large, and by 0.2 with 60% more starts, which moved a mean of six sites by 0.1. Most hardly moved, and a few by 1 eV or more. Those starts moved HSE06's vertical levels by 0.4 eV, and formation energies in both HSE06 and r²SCAN by 0.2, apart from two sites in Si₃N₄. Where we compared them, HSE06's gaps of such cells lay from about 1.5 eV under measured ones (SiO₂ and AlN) to about 1 over (Nb₂O₅), so whether a level near an edge is in a real film's gap isn't settled.", "check_against_measurements": "In HSE06, eleven vertical levels in amorphous oxides were 0.9 eV from measured absorption, photoemission and detrapping energies (root mean square), which misses our bar of 0.6, though an absorption also has the attraction that these leave out. The error in a change was 1.2 eV, against 2.1 for predicting none. HSE06's thermodynamic levels in two silicate glasses failed against redox potentials in melts: under 80% of pairs were in order, and changes were worse than predicting none. A melt compensates each charge and these cells don't, and the errors follow the defect's charge, by about 1 eV for each unit.", "definitions": "A level is the Fermi level at which two relaxed charges are equal in energy, whatever barrier lies between them. A vertical level keeps the atoms of its first charge, and has no attraction between electron and hole. Each method's edges are its own highest filled and lowest empty levels of the same cell with nothing added. They can be tail states, and they and the film's own traps can lie on the miscoordinated atoms that a fast quench leaves. U is the level at which a charge gains an electron less that at which it loses one. It is given only at sites where every carrier is on or beside the defect, and the spin on the Ta changes in both steps with no bond between anions made or broken, so its mean needn't be the difference of the mean levels. A carrier counts as spread if under about half of it lies in a sphere of 15 atoms' volume. So small a cell can't hold a shallow, hydrogen-like state. A state with no unpaired electron is spin-restricted. Each method has its own state of each charge, which is the lowest that it found, except that one with a spread carrier has to be 0.7 eV lower to count, and one with a carrier trapped elsewhere 0.5 eV. Charges that weren't tried can be lower, as the film itself can trap further carriers. A bond is any contact within 0.45 Å of the covalent radii's sum that no third atom bridges at over 80°. Formation energies have the Fermi level at the method's own valence edge, and exchange atoms with bcc Ta and bcc W. They leave out what the glass itself gained, where undoing the defect shows a gain. If the Ta held all the change, its formal valence would be the charge plus 6. An atom's spin or share is that in its Voronoi cell.", "charges_tried": ["0", "−1", "−2", "−3"], "site": "6 of 6", "place_angstrom": [12.07, 7.75, 4.24], "bonds_of_the_W_that_was_there_in_r2scan": "O at 1.75, O at 1.85, O at 1.87, O at 1.91, O at 2.00, O at 2.11 Å", "the_host_cells_atoms_by_number_of_bonds_in_r2scan": {"O": {"1": 21, "2": 57, "3": 3}, "W": {"4": 4, "5": 10, "6": 13}}, "structure_before_relaxing_made_from_the_r2scan_host": {"lattice_angstrom": [[12.818, -0.626, 0.386], [-0.634, 13.418, -0.146], [0.397, -0.143, 13.068]], "positions_angstrom": {"O1": [1.51, 5.16, 4.54], "O2": [4.55, 10.48, 3.05], "O3": [9.74, 9.79, 2.03], "O4": [10.99, 12.22, 1.37], "O5": [0.11, 6.34, 6.6], "O6": [12.67, 10.28, 1.4], "O7": [3.08, 13.55, 7.87], "O8": [0.74, 8.16, 2.77], "O9": [7.07, 10.0, 2.17], "O10": [9.64, 12.09, 12.38], "O11": [1.46, 9.26, 10.87], "O12": [0.06, 8.62, 5.39], "O13": [5.07, 10.85, 0.42], "O14": [7.03, 4.53, 1.47], "O15": [9.37, 3.43, 2.21], "O16": [4.3, 1.3, 5.7], "O17": [1.73, 8.74, 7.62], "O18": [1.25, 0.39, 7.02], "O19": [3.68, 3.66, 4.48], "O20": [5.0, 13.12, 2.47], "O21": [11.99, 0.79, 12.95], "O22": [4.02, 8.7, 11.58], "O23": [7.78, 6.25, 3.57], "O24": [12.68, 12.21, 3.57], "O25": [4.4, 11.35, 11.08], "O26": [12.05, 1.22, 8.35], "O27": [1.98, 10.83, 3.9], "O28": [2.11, 11.34, 6.67], "O29": [3.83, 9.26, 5.94], "O30": [6.47, 2.17, 0.2], "O31": [-1.19, 9.17, 7.66], "O32": [0.16, 3.59, 6.24], "O33": [1.64, 0.34, 9.79], "O34": [12.13, 8.07, 13.01], "O35": [10.97, 7.43, 2.47], "O36": [5.68, 8.25, 3.86], "O37": [4.65, 11.35, 7.49], "O38": [1.65, 1.95, 4.9], "O39": [4.26, 2.11, 2.54], "O40": [10.07, 9.41, 12.48], "O41": [11.84, 9.55, 3.78], "O42": [2.25, 11.33, 9.26], "O43": [6.48, 0.33, 7.08], "O44": [8.61, 3.79, -0.59], "O45": [3.12, 0.14, 3.64], "O46": [8.27, 9.63, 4.52], "O47": [7.62, 7.46, 6.26], "O48": [11.5, 10.67, 6.2], "O49": [10.76, 1.0, 2.56], "O50": [3.85, 9.32, 8.99], "O51": [3.88, 8.53, 1.45], "O52": [2.83, 11.77, 1.5], "O53": [11.77, -0.79, 10.61], "O54": [11.85, 0.47, 5.69], "O55": [2.2, 6.17, 1.03], "O56": [5.01, 5.5, 3.34], "O57": [4.21, 12.28, 4.95], "O58": [10.28, 10.19, 9.89], "O59": [10.66, 4.45, 6.4], "O60": [8.38, 12.39, 1.83], "O61": [3.65, 6.07, 6.01], "O62": [10.01, 11.61, 3.8], "O63": [8.9, 14.14, 9.65], "O64": [2.97, 7.12, 3.47], "O65": [6.19, 7.43, 1.42], "O66": [2.41, 10.97, 12.31], "O67": [12.0, 5.85, 4.47], "O68": [-0.27, 11.7, 8.21], "O69": [11.75, 3.27, 4.19], "O70": [9.22, 2.01, 4.72], "O71": [12.84, 6.61, 9.52], "O72": [7.07, 1.95, 2.59], "O73": [10.3, 7.69, 5.16], "O74": [7.84, -1.38, 4.37], "O75": [8.83, 7.29, 0.8], "O76": [4.69, 13.44, 13.09], "O77": [9.98, 12.03, 7.99], "O78": [1.44, 8.76, 0.42], "O79": [9.42, 1.2, 13.67], "O80": [9.31, 9.51, 7.31], "O81": [12.42, 10.51, 11.88], "W82": [10.42, 0.08, 0.76], "W83": [8.84, 8.55, 5.81], "W84": [10.17, 8.3, 1.12], "W85": [11.03, 10.37, 7.79], "W86": [3.24, 5.53, 4.47], "W87": [8.04, 2.96, 0.77], "W88": [10.68, 10.76, 11.52], "W89": [5.53, 9.05, 2.37], "W90": [1.42, 12.69, 8.39], "W91": [2.29, 7.68, 1.8], "W92": [10.35, 13.43, 9.11], "W93": [3.25, 9.88, 10.64], "W94": [4.38, 12.97, 6.67], "W95": [8.23, 11.22, 3.16], "W96": [5.67, 1.24, 1.8], "W97": [0.79, 9.82, 12.6], "W98": [4.19, 11.71, 12.94], "W99": [12.21, 4.47, 5.7], "W100": [10.27, 2.46, 3.47], "W101": [3.35, 1.84, 4.35], "W102": [3.25, 11.8, 3.35], "W103": [0.23, 1.73, 6.3], "W104": [11.56, 11.19, 2.84], "W105": [6.52, 5.95, 2.47], "W106": [3.18, 10.04, 7.29], "W107": [0.15, 7.91, 7.59], "Ta108": [12.07, 7.75, 4.24]}}, "gap_in_hse06_ev": 3.77, "gap_in_r2scan_ev": 2.73, "levels": [{"charges": "0/−1", "above_valence_edge_in_hse06_ev": 0.96, "below_conduction_edge_in_hse06_ev": 2.81, "above_valence_edge_in_r2scan_ev": 0.21, "notes_on_hse06": ["Here the spin changes on the atoms beside the Ta, and hardly on the Ta itself."]}, {"charges": "−1/−2", "above_valence_edge_in_hse06_ev": 3.56, "below_conduction_edge_in_hse06_ev": 0.21, "above_valence_edge_in_r2scan_ev": 2.85, "notes_on_hse06": ["Here a carrier lies mainly on the film's atoms beyond the defect's first neighbours at charge −2, in a trap that the film has anyway or that the defect made."]}, {"charges": "−2/−3", "above_valence_edge_in_hse06_ev": 3.75, "below_conduction_edge_in_hse06_ev": 0.02, "above_valence_edge_in_r2scan_ev": 3.01, "notes_on_hse06": ["Here a carrier lies mainly on the film's atoms beyond the defect's first neighbours at charge −2 and −3, in a trap that the film has anyway or that the defect made."]}], "vertical_levels": [{"from_charge": "0", "to_charge": "−1", "above_valence_edge_in_hse06_ev": 2.82, "below_conduction_edge_in_hse06_ev": 0.94}], "states_in_hse06": [{"charge": "0", "unpaired_electrons": 1, "carriers": "on or beside the defect", "lowest_of_the_charges_tried_at_fermi_levels": "below 0.96 eV", "formation_energy_in_r2scan_ev": -0.51, "bonds_of_the_added_Ta": "O at 1.89, O at 1.92, O at 1.92, O at 1.93, O at 2.02, O at 2.14 Å", "atoms_with_most_spin": [{"atom": "O12", "spin": 0.89, "from_the_added_atom_angstrom": 2.1, "bonds": "W at 2.12, Ta at 2.14 Å"}], "other_minima": [{"uncorrected_energy_over_this_in_hse06_ev": 0.38, "unpaired_electrons": 1}], "unpaired_electrons_tried_in_either_method": [1], "starts": {"HSE06": 3, "r²SCAN": 10}, "largest_force_ev_per_angstrom": 0.026, "relaxed_positions_of_atoms_that_moved_over_0.15_angstrom": {"O1": [1.57, 5.03, 4.44], "O5": [0.44, 6.4, 6.41], "O12": [-0.08, 8.48, 5.4], "O13": [5.07, 11.03, 0.35], "O17": [1.73, 8.7, 7.78], "O19": [3.79, 3.61, 4.57], "O31": [-1.04, 9.36, 7.53], "O35": [10.91, 7.37, 2.23], "O47": [7.57, 7.56, 6.37], "O48": [11.55, 10.86, 6.16], "O59": [10.89, 4.57, 6.61], "O67": [11.97, 5.71, 4.39], "O68": [-0.26, 11.86, 8.18], "O69": [11.69, 3.2, 4.35], "O71": [12.49, 6.52, 9.23], "O73": [10.16, 7.6, 5.09], "O75": [8.78, 7.34, 0.55], "O76": [4.58, 13.56, 13.09], "W84": [10.07, 8.38, 0.86], "W107": [0.16, 7.94, 7.43], "Ta108": [11.78, 7.55, 3.9]}}, {"charge": "−1", "unpaired_electrons": 0, "lowest_of_the_charges_tried_at_fermi_levels": "above 0.96 eV and below 3.56 eV", "formation_energy_in_r2scan_ev": -0.3, "correction_included_in_hse06_ev": 0.02, "bonds_of_the_added_Ta": "O at 1.90, O at 1.94, O at 1.94, O at 1.95, O at 2.02, O at 2.02 Å", "unpaired_electrons_tried_in_either_method": [0], "starts": {"HSE06": 1, "r²SCAN": 9}, "largest_force_ev_per_angstrom": 0.025, "relaxed_positions_of_atoms_that_moved_over_0.15_angstrom": {"O1": [1.63, 4.91, 4.35], "O5": [0.57, 6.32, 6.32], "O7": [3.2, 13.46, 7.89], "O12": [-0.31, 8.49, 5.49], "O17": [1.73, 8.6, 7.79], "O18": [1.47, 0.53, 7.07], "O19": [3.91, 3.58, 4.56], "O29": [3.68, 9.14, 5.98], "O31": [-0.88, 9.5, 7.7], "O33": [1.82, 0.41, 9.86], "O43": [6.57, 0.17, 7.07], "O47": [7.53, 7.62, 6.39], "O48": [11.61, 10.84, 6.2], "O54": [12.01, 0.43, 5.72], "O55": [2.01, 6.23, 1.02], "O59": [10.95, 4.59, 6.54], "O63": [8.94, 14.27, 9.57], "O67": [12.06, 5.71, 4.34], "O68": [-0.28, 12.02, 8.24], "O71": [12.2, 6.45, 8.89], "O73": [10.05, 7.55, 5.02], "O75": [8.82, 7.33, 0.65], "O80": [9.49, 9.52, 7.22], "W85": [11.13, 10.47, 7.76], "W86": [3.32, 5.4, 4.42], "W99": [12.39, 4.49, 5.68], "W107": [0.15, 7.93, 7.27], "Ta108": [11.86, 7.63, 4.11]}}, {"charge": "−2", "unpaired_electrons": 1, "carriers": "some trapped elsewhere in the film", "lowest_of_the_charges_tried_at_fermi_levels": "above 3.56 eV and below 3.75 eV", "formation_energy_in_r2scan_ev": 2.55, "correction_included_in_hse06_ev": 0.07, "bonds_of_the_added_Ta": "O at 1.90, O at 1.94, O at 1.94, O at 1.95, O at 1.97, O at 2.07 Å", "atoms_with_most_spin": [{"atom": "W97", "spin": 0.6, "from_the_added_atom_angstrom": 4.7, "bonds": "O at 1.81, O at 1.89, O at 1.94, O at 1.94, O at 2.05, O at 2.11 Å"}], "unpaired_electrons_tried_in_either_method": [1], "starts": {"HSE06": 2, "r²SCAN": 10}, "largest_force_ev_per_angstrom": 0.044, "relaxed_positions_of_atoms_that_moved_over_0.15_angstrom": {"O1": [1.56, 4.94, 4.3], "O5": [0.58, 6.33, 6.34], "O12": [-0.31, 8.5, 5.49], "O17": [1.72, 8.63, 7.79], "O18": [1.47, 0.53, 7.06], "O21": [12.02, 0.85, 13.1], "O29": [3.68, 9.18, 5.98], "O31": [-0.86, 9.56, 7.71], "O32": [0.39, 3.57, 6.26], "O33": [1.83, 0.45, 9.87], "O35": [10.83, 7.39, 2.41], "O47": [7.53, 7.63, 6.44], "O48": [11.62, 10.89, 6.22], "O53": [11.69, -0.65, 10.65], "O59": [10.99, 4.49, 6.64], "O61": [3.57, 6.0, 5.91], "O63": [8.93, 14.35, 9.53], "O67": [11.96, 5.69, 4.43], "O68": [-0.29, 12.07, 8.28], "O69": [11.72, 3.16, 4.32], "O71": [12.11, 6.5, 8.84], "O73": [10.05, 7.55, 5.09], "O75": [8.85, 7.32, 0.55], "O80": [9.49, 9.56, 7.23], "W85": [11.13, 10.51, 7.78], "W99": [12.41, 4.48, 5.72], "W107": [0.14, 7.96, 7.24], "Ta108": [11.86, 7.6, 4.08]}}, {"charge": "−3", "unpaired_electrons": 2, "carriers": "some trapped elsewhere in the film", "lowest_of_the_charges_tried_at_fermi_levels": "above 3.75 eV", "formation_energy_in_r2scan_ev": 5.57, "correction_included_in_hse06_ev": 0.17, "bonds_of_the_added_Ta": "O at 1.89, O at 1.92, O at 1.93, O at 1.97, O at 2.02, O at 2.05 Å", "atoms_with_most_spin": [{"atom": "W97", "spin": 0.61, "from_the_added_atom_angstrom": 4.8, "bonds": "O at 1.81, O at 1.90, O at 1.94, O at 1.94, O at 2.05, O at 2.10 Å"}, {"atom": "W85", "spin": 0.61, "from_the_added_atom_angstrom": 4.8, "bonds": "O at 1.68, O at 1.90, O at 1.99, O at 2.00, O at 2.08, O at 2.24 Å"}], "other_minima": [{"uncorrected_energy_over_this_in_hse06_ev": 0.29, "unpaired_electrons": 2}, {"uncorrected_energy_over_this_in_hse06_ev": 0.45, "unpaired_electrons": 0}], "unpaired_electrons_tried_in_either_method": [0, 2], "starts": {"HSE06": 4, "r²SCAN": 17}, "largest_force_ev_per_angstrom": 0.022, "relaxed_positions_of_atoms_that_moved_over_0.15_angstrom": {"O1": [1.54, 4.97, 4.33], "O5": [0.5, 6.34, 6.37], "O12": [-0.26, 8.5, 5.5], "O17": [1.72, 8.7, 7.78], "O18": [1.44, 0.55, 7.12], "O21": [12.01, 0.87, 13.12], "O31": [-0.95, 9.48, 7.75], "O32": [0.36, 3.57, 6.27], "O33": [1.85, 0.35, 9.93], "O47": [7.5, 7.57, 6.4], "O48": [11.57, 10.92, 6.25], "O49": [10.67, 0.98, 2.69], "O53": [11.67, -0.65, 10.64], "O59": [10.94, 4.49, 6.64], "O63": [8.9, 14.38, 9.59], "O67": [11.95, 5.68, 4.42], "O68": [-0.25, 12.0, 8.31], "O69": [11.71, 3.16, 4.32], "O70": [9.14, 2.08, 4.83], "O71": [12.29, 6.44, 8.99], "O73": [10.07, 7.54, 5.11], "O75": [8.87, 7.32, 0.57], "O77": [9.81, 12.19, 8.02], "W85": [11.02, 10.53, 7.78], "W99": [12.39, 4.5, 5.77], "W107": [0.09, 8.03, 7.35], "Ta108": [11.88, 7.59, 4.14]}}]}